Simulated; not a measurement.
{"formula": "Ba7TeSe5", "space_group": "Cmcm", "property": "band gap", "method": {"name": "HSE06, without phonons or spin–orbit coupling", "program": "dft", "known_error": "In our tests HSE06 left no gap in two magnets that are measured to have one of about 1 eV or more."}, "notes": ["The calculation keeps the crystal's symmetry, so it could miss a gap that needs orbitals or charges to order, or atoms to pair.", "The remaining notes are on the crystal's structure and ground state.", "r²SCAN+rVV10 can give a metal moments that are too large, or that the real one lacks, and can choose the wrong order."], "caution": "The crystal's structure or ground state is in some doubt; see the notes after the results.", "structure": {"cell": {"a": 4.688, "b": 15.395, "c": 27.68}, "sites": [["Ba", "4c", 0, 0.4659, 0.25], ["Ba", "8f", 0, 0.0897, 0.6051], ["Ba", "8f", 0, 0.1771, 0.1753], ["Ba", "8f", 0, 0.3632, 0.5347], ["Te", "4c", 0, 0.7955, 0.25], ["Se", "4a", 0, 0, 0], ["Se", "8f", 0, 0.273, 0.0734], ["Se", "8f", 0, 0.456, 0.6424]], "relaxed_in": "r²SCAN+rVV10", "starting_structure": "a calculated one from the Alexandria database"}, "values": {"band_gap_eV": 0.0}, "ground_state": {"method": "r²SCAN+rVV10", "program": "dft", "energy_above_hull_meV_per_atom": 38, "band_gap_eV": 0.0, "band_gap_with_spin_orbit_eV": 0.0, "magnetic_order": "ferromagnetic", "kind_of_order_is_decided_in_this_method": false}, "notes_on_the_results": {"notes": ["Neither spin has a gap at the Fermi level in HSE06.", "The remaining notes are on the crystal's structure and ground state.", "The magnetic order is undecided, since a rougher run with opposed spins, which are slight within the atomic spheres, ended near or below parallel spins and wasn't followed up."]}, "run_times": {"this_property": ["HSE06 single point with band energies (26 atoms, 12 k-points, bands at 10 k-points, spin-polarised): 96 s on 32 vCPUs (AMD EPYC)."]}}